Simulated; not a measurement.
{"formula": "BaAgSeF", "space_group": "P4/nmm", "property": "surface energy and band edges", "of": {"face": "(1 0 1)", "termination": "Se, with AgF at 0.72 Å beneath it as cut"}, "method": {"name": "r²SCAN on a slab, with HSE06 for the band edges that are marked so", "program": "dft", "known_error": "In our tests on ten faces, ionisation energies were on average 0.4 eV off in HSE06 and 0.8 in r²SCAN, and up to 1.1 and 1.7 too low (MgO), and seven faces' affinities 0.3 and 0.4 eV off on average, and up to 0.9 and 1.2; the surface energy is untested."}, "notes": ["The band edges are the crystal's own, and leave out the face's states in the gap.", "The cut breaks 8.8 Ba–Se (3.43 Å), 4.4 Ag–Se (2.78 Å) and 4.4 Ba–F (2.65 Å) bonds per nm², besides 4.4 Ag–Ag (3.08 Å) contacts, for the two new faces together.", "The slab is bare and stoichiometric. A learned potential (PET-OMat) chose its cut and starting positions, from which r²SCAN relaxed it, with its middle held. A reconstruction may have been missed.", "The remaining notes are on the crystal's structure and ground state.", "r²SCAN puts Cu's and Ag's filled d levels too high, so such a compound's gap is typically 0.6 to 1.1 eV too narrow, and can close."], "structure": {"origin_choice": 2, "cell": {"a": 4.354, "c": 9.489}, "sites": [["Ag", "2a", 0.75, 0.25, 0], ["Ba", "2c", 0.25, 0.25, 0.3411], ["Se", "2c", 0.25, 0.25, 0.8185], ["F", "2b", 0.75, 0.25, 0.5]], "relaxed_in": "r²SCAN", "starting_structure": "a calculated one from the Materials Project", "slab": {"atoms": 40, "thickness_A": 19.8, "surface_cell": {"a": 4.35, "b": 10.44, "gamma": 90.0}}}, "values": {"surface_energy_J_per_m2": 0.57, "ionisation_energy_eV": 4.98, "electron_affinity_eV": 3.23, "ionisation_energy_hse06_eV": 5.35, "electron_affinity_hse06_eV": 3.08, "gap_at_face_eV": 1.24, "filled_surface_states_above_valence_top_eV": 0.51, "tensile_surface_stress_averaged_over_directions_N_per_m": 0.2, "outer_atoms_move_out_from_slab_middle_A": {"Se": -0.08}}, "ground_state": {"method": "r²SCAN", "program": "dft", "energy_above_hull_meV_per_atom": 0, "magnetic_order": "none"}, "notes_on_the_results": {"notes": ["Another cut of this face gives 0.6 J/m²."]}, "run_times": {"this_property": ["The learned potential PET-OMat, first guess at the structure, which DFT may not use (8 atoms): 11 s on 4 vCPUs (AMD EPYC).", "The learned potential PET-OMat, screening and relaxations of candidate slabs, 3 runs (at most 128 atoms): from 39 s (1 face) to 4.8 min (12 faces) on 16 vCPUs (AMD EPYC), summing to 6.2 min.", "r²SCAN relaxation in a fixed cell, 8 runs (8 k-points, cell with vacuum): from 17 s (24 atoms, 5 steps) to 44 s (48 atoms, 4 steps) on 16 vCPUs (AMD EPYC), summing to 3.5 min.", "r²SCAN single point, 5 runs (cell with vacuum): from 16 s (32 atoms, 10 k-points) to 27 s (40 atoms, 10 k-points) on 16 vCPUs (AMD EPYC), summing to 1.9 min.", "r²SCAN single point, 10 runs: from 9 s (8 atoms, 80 k-points) to 45 s (24 atoms, 10 k-points, cell with vacuum) on 4 vCPUs (AMD EPYC), summing to 4.2 min.", "r²SCAN single point with band energies, 4 runs (bands at 21 k-points, cell with vacuum): from 41 s (40 atoms, 10 k-points) to 58 s (48 atoms, 10 k-points) on 16 vCPUs (AMD EPYC), summing to 3.4 min.", "r²SCAN single point with band energies, 2 runs (8 atoms, bands at 1 k-point): 9 s (75 k-points) and 10 s (64 k-points) on 4 vCPUs (AMD EPYC).", "HSE06 single point, 5 runs: from 13 s (8 atoms, 64 k-points) to 56 s (24 atoms, 6 k-points, cell with vacuum) on 16 vCPUs (AMD EPYC), summing to 3.3 min.", "Together these used 5.2 vCPU-hours.", "These runs were for 4 cuts of its faces together."]}}